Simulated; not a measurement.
{"fragment": "Mo(N(CH3)2)2", "formula": "MoC4H12N2", "face": "Mo(111)", "about": "Part of a network of reactions for the thermal atomic layer deposition of Mo on itself. The slab was cut from the crystal at rev-vdW-DF2's lattice (a = 3.149 Å), and is 9.7 Å thick, with its lowest 50% of atoms held. In rev-vdW-DF2 its surface energy is 8% above that of the lowest face that was tried, (110). In rev-vdW-DF2's tests of this slab with Cl, CO and an adatom, a finer k-mesh than the energies' moved an energy of adsorption by up to 0.03 eV (1.5%), a wider cell (where the site was the same) by 0.010 eV (0.6%), and more held layers by 0.06 eV (3.7%), where the percentages are of those energies' mean size.", "method": "Plane-wave PAW DFT. rev-vdW-DF2 made the structures and vibrations, from starts that learned potentials proposed, and r²SCAN+rVV10, optB88-vdW and RPBE are single points on those structures. optB88-vdW is close kin to rev-vdW-DF2, so their agreement shows little, and RPBE has no dispersion, so it binds large fragments too weakly. A star marks what is adsorbed. Each fragment is alone in its cell on a clean face, where a film that grows is crowded and rough. Energies are electronic, with no zero-point energy unless they say so. The slab is Mo84, with its lowest 42 atoms held, in a cell of 1.20 nm² by 27.5 Å, with a dipole correction. Its k-mesh is 2×2 shifted for structures and 3×3 shifted for energies, which are extrapolated from a Gaussian smearing of 0.2 eV. Each energy had a search for lower electronic states. rev-vdW-DF2's also tested for a magnet, and the other methods have spin only where it found one. Free molecules and solids were relaxed in rev-vdW-DF2 too, in cells and meshes of their own, and each method has one cutoff for them and the slab. Atoms count as bonded within 1.22 times the sum of their covalent radii plus 0.1 Å, and hollows of different stacking aren't told apart. Wavenumbers are with the slab held still, so by the reduced mass the stretch of a bond to one of its atoms is too low, by up to about half where that atom is much the lighter.", "search": "The learned potential PET-MAD relaxed 112 starts, which were made by docking it at random sites. It then tried 96 changes to the lowest. Another learned potential relaxed 144 more starts. DFT relaxed 3 of the proposed structures.", "known_errors": ["Against 9 binding energies of H, O and small molecules on Ru, Rh and Ir, derived from measurements, the mean absolute error was 0.33 eV (29% of the mean size) in rev-vdW-DF2, 0.49 (43%) in r²SCAN+rVV10, 0.33 (29%) in optB88-vdW and 0.29 (25%) in RPBE. In rev-vdW-DF2, all of them were too strong. RPBE's error is mostly that of NH₃ and two alkanes, which it binds too weakly or not at all. In rev-vdW-DF2, 7 differences between them of over 0.2 eV (0.61 on average) were 25% off, and 100% had the right sign. So rev-vdW-DF2 missed our pass mark (0.2 eV and 25%, with differences under 50% off and 85% right in sign). Trends between faces are barely tested. No measured case had a halogen, a precursor or a large ligand, or was on Mo or a compound.", "In all 26 whole reactions that were checked against tabulated enthalpies (of metal halides, carbonyls and RuO₄), all four methods put the way from the gaseous precursor to the film too far uphill, by a mean 1.6 to 1.9 eV a molecule (47% to 57% of the mean size). Their spread doesn't show this error, and how it's shared among the steps is unknown.", "A random 75 early fragments were searched again, about three times as hard and from another seed. In rev-vdW-DF2 that found a state over 0.1 eV lower (3% of a mean formation energy) in 6 of them, by at most 0.8 eV. The larger ones among them had had about 50 to 65 starts on PET-MAD, where later ones have 112."], "first_starts_that_became_something_else_on_PET-MAD": {"Mo(N(CH3)2)* + N(CH3)2*": 1}, "formation_energy_eV": {"reaction": "Mo(solid) + 4 CH4(g) + 2 NH3(g) → Mo(N(CH3)2)2* + 5 H2(g)", "rev-vdW-DF2": 0.95, "r²SCAN+rVV10": 1.18, "optB88-vdW": 0.79, "RPBE": 3.08, "range": "2.29 eV, 153% of their mean size (0.39 eV without RPBE)", "signs": "agree"}, "in_rev-vdW-DF2": {"bonded": "Mo to 7 Mo; N to 1 Mo (×2)", "bonds_to_the_slab_Å": {"Mo1–Mo(s)": [2.55, 2.65, 2.66, 2.71, 3.0, 3.12, 3.12], "N6–Mo(s)": [2.16], "N15–Mo(s)": [2.16]}, "own_bonds_Å": {"Mo1–N6": 2.19, "C2–N6": 1.47, "N6–C7": 1.48, "Mo1–N15": 2.19, "C11–N15": 1.47, "N15–C16": 1.47}, "bader_charge_e": -0.49, "bader_charges_e": {"Mo1": 0.55, "C2": 0.3, "N6": -1.11, "C7": 0.3, "C11": 0.3, "N15": -1.11, "C16": 0.3}, "work_function_eV": {"clean": 4.27, "with_it": 3.66}, "d_band_centre_of_the_bonded_atoms_when_clean_eV": -0.17, "largest_move_of_a_slab_atom_Å": 0.17, "wavenumbers_cm-1": "58 71 97 100 114 145 151 168 192 206 212 223 242 251 274 279 296 381 388 481 487 892 895 1006 1008 1061 1063 1096 1097 1112 1115 1192 1195 1372 1375 1394 1398 1408 1418 1421 1425 1429 1437 1440 1447 2868 2870 2874 2881 2917 2918 2924 2929 2980 2981 2990 2995", "poses_and_their_eV_above_it_on_the_structures_mesh": [["Mo to 7 Mo; N to 1 Mo (×2)", 0.0], ["Mo to 7 Mo; N to 1 Mo", 0.7]], "structure_Å": "Mo1 0.00 0.00 0.99; C2 -0.12 -2.38 2.98; H3 0.81 -2.56 2.43; H4 -0.60 -3.36 3.19; H5 0.13 -1.91 3.95; N6 -1.02 -1.51 2.21; C7 -2.23 -1.26 3.01; H8 -2.73 -2.21 3.26; H9 -2.94 -0.63 2.45; H10 -1.97 -0.75 3.96; C11 -1.57 2.01 3.01; H12 -2.47 1.70 2.46; H13 -1.52 1.45 3.96; H14 -1.68 3.09 3.25; N15 -0.36 1.79 2.20; C16 0.80 2.27 2.97; H17 0.72 3.36 3.16; H18 0.86 1.76 3.94; H19 1.73 2.09 2.41; Mo(s) 0.04 -0.02 -1.56; Mo(s) -2.45 0.47 -0.68; Mo(s) 1.77 1.95 -0.70; Mo(s) 0.90 -2.47 -0.69; Mo(s) -1.57 -1.98 0.17; Mo(s) -0.73 2.40 0.16; Mo(s) 2.50 -0.48 0.06"}, "run_times": ["a search for a fragment's poses with the learned potential PET-MAD (103 atoms): 844 s on 16 vCPUs (AMD EPYC).", "relaxations with a learned potential, and not DFT (103 atoms): 24 s on one shared H100.", "rev-vdW-DF2 relaxation of a slab, 4 runs (84 to 103 atoms): 71 to 706 s each on 16 vCPUs (AMD EPYC, Intel Xeon).", "rev-vdW-DF2 single point on a slab, with a search for lower electronic states, 3 runs (84 to 103 atoms): 73 to 1,189 s each on 16 vCPUs (AMD EPYC, Intel Xeon).", "r²SCAN+rVV10 single point on a slab, with a search for lower electronic states, 2 runs (84 to 103 atoms): 220 to 330 s each on 16 vCPUs (AMD EPYC).", "optB88-vdW single point on a slab, with a search for lower electronic states, 2 runs (84 to 103 atoms): 70 to 161 s each on 16 vCPUs (AMD EPYC, Intel Xeon).", "RPBE single point on a slab, with a search for lower electronic states, 2 runs (84 to 103 atoms): 80 to 85 s each on 16 vCPUs (AMD EPYC, Intel Xeon).", "rev-vdW-DF2 force constants of an adsorbate by finite differences in the DFT code, 4 runs (103 atoms): 580 to 1,012 s each on 16 vCPUs (AMD EPYC, Intel Xeon)."]}